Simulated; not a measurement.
{"formula": "C9H6O", "space_group": "P2_12_12_1", "property": "effective masses", "method": {"name": "r²SCAN+rVV10 without spin–orbit coupling or phonons, as the bare bands' conductivity masses, averaged over each edge's carriers at 300 K", "program": "The DFT code and BoltzTraP2 26.3.1", "known_error": "We have no test on crystals of molecules or on bands as narrow as its electrons', whose masses depend strongly on the functional, and whose real carriers often hop as small polarons."}, "notes": ["A carrier's mass is the harmonic mean over directions.", "The distance to the next band is the least at one k-point, among the states within 0.1 eV of the edge.", "Values are capped at 50 mₑ. A heavier mass is only rough, and the interpolation's noise can make it far too light.", "Coordinates of k are in the reciprocal axes of the conventional cell.", "The remaining notes are on the crystal's structure and ground state.", "In a crystal of molecules, the gap in r²SCAN+rVV10 was typically 35 to 45% narrower than by G₀W₀ in our tests."], "values": {"electron_mass_mₑ": 3.2, "electron_masses_by_direction_mₑ": {"along c": 1.5, "along a": 3.7, "along b": "over 50"}, "electron_density_of_states_mass_mₑ": 5.8, "effective_density_of_conduction_states_at_300_K_per_cm3": 3.5e+20, "conduction_bottom_at": "Γ", "distance_to_the_next_conduction_band_eV": 0.0, "hole_mass_mₑ": 1.6, "hole_masses_by_direction_mₑ": {"along c": 0.8, "along a": 1.6, "along b": "over 50"}, "hole_density_of_states_mass_mₑ": 4.4, "effective_density_of_valence_states_at_300_K_per_cm3": 2.3e+20, "valence_top_at": "zone-boundary point k = (0, 0.5, 0.5)", "distance_to_the_next_valence_band_eV": 0.0}, "structure": {"cell": {"a": 6.815, "b": 8.775, "c": 10.674}, "sites": [["C", "4a", 0.1017, 0.2212, 0.2988], ["C", "4a", 0.109, 0.0963, 0.5047], ["C", "4a", 0.1124, 0.2313, 0.4352], ["C", "4a", 0.1175, 0.1008, 0.6339], ["C", "4a", 0.1245, 0.3718, 0.4965], ["C", "4a", 0.128, 0.2417, 0.696], ["C", "4a", 0.1324, 0.3774, 0.6257], ["C", "4a", 0.133, 0.2478, 0.8288], ["C", "4a", 0.135, 0.2548, 0.9418], ["H", "4a", 0.0798, 0.1041, 0.2619], ["H", "4a", 0.0992, -0.0121, 0.4562], ["H", "4a", 0.1136, -0.0036, 0.6876], ["H", "4a", 0.1287, 0.4758, 0.4417], ["H", "4a", 0.135, 0.2667, 0.0421], ["H", "4a", 0.146, 0.4857, 0.6735], ["O", "4a", 0.1142, 0.3295, 0.2275]], "relaxed_in": "r²SCAN+rVV10", "starting_structure": "a measured one from the Crystallography Open Database"}, "ground_state": {"method": "r²SCAN+rVV10", "program": "dft", "energy_above_hull_meV_per_atom": 339, "magnetic_order": "none"}, "notes_on_the_results": {"notes": ["Electrons, whose edge lies at Γ: 1.49 mₑ along c, 3.72 along a and 78 along b, with a harmonic mean of 3.16. Their density-of-states mass, with all bands and valleys, is 5.80 mₑ. At the edge's own wavevector, the next band lies 0.03 eV higher. Among the states within 0.1 eV of the edge, that vertical distance falls to zero.", "Holes, whose edge lies at the zone-boundary point k = (0, 0.5, 0.5): 0.80 mₑ along c, 1.57 along a and 410 along b, with a harmonic mean of 1.58. Their density-of-states mass, with all bands and valleys, is 4.44 mₑ. Two bands meet at the edge, to within 5 meV.", "The remaining notes are on the crystal's structure and ground state.", "Its volume ends 6% smaller than in the measured structure from which it began. The calculation leaves out thermal and zero-point expansion."]}, "run_times": {"this_property": ["r²SCAN+rVV10 single point with band energies, 5 runs (64 atoms, 16 k-points): from 12 s (bands at 24 k-points) to 3.2 min (bands at 320 k-points) on 16 vCPUs, summing to 8.0 min.", "BoltzTraP2, band interpolation and Boltzmann transport (64 atoms, 11 bands, 316 irreducible k-points): 4 s on 4 vCPUs (AMD EPYC).", "Together these used 2.1 vCPU-hours."]}}